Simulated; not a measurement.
{"formula": "MgSiP2", "space_group": "Pna2_1", "property": "point defect", "of": {"defect": "Al on Mg's site"}, "method": {"name": "HSE06 supercell at one k-point, with the atoms held where r²SCAN left them after a search in PBEsol, and corrected for its size", "program": "VASP 6.6.1, with our DFT code for the band gap and the permittivities, and pydefect 0.10.1 for the correction"}, "notes": ["Charges from +1 to −1 were calculated, in a supercell of 64 atoms whose images lie 12.2 Å apart. There, at one mean-value k-point, away from Γ, VASP relaxed ten defect structures with PBEsol, and then, with r²SCAN, the best at each charge that the defect held. A relaxation stops, often at its first step in the second functional, once it is predicted to gain under 4 meV more in the first or 8 meV in the second, and that gain is counted. One that runs out of steps may have up to 50 meV left. The size correction (after Kumagai and Oba) uses a static permittivity of 9.7 to 10.4 by axis.", "Only the nearest neighbours are listed, so longer bonds may be left out.", "The remaining notes are on the crystal's structure and ground state.", "The gap in r²SCAN is typically 20 to 30% too narrow, by our tests."], "caution": "Some of these results are doubtful; see the notes after them.", "values": {"host_band_gap_eV": 2.54, "stable_charges": [1, 0], "transition_levels": [{"charges": "+1/0", "above_valence_band_eV": null, "below_conduction_band_eV": null}]}, "structure": {"cell": {"a": 6.574, "b": 8.04, "c": 6.349}, "sites": [["Mg", "4a", 0.0881, 0.1205, 0], ["Si", "4a", 0.0694, 0.626, 0.0038], ["P", "4a", 0.0524, 0.6072, 0.3593], ["P", "4a", 0.1029, 0.1458, 0.3997]], "relaxed_in": "r²SCAN", "starting_structure": "a calculated one from the Alexandria database"}, "ground_state": {"method": "r²SCAN", "program": "our DFT code", "energy_above_hull_meV_per_atom": 0, "magnetic_order": "none"}, "notes_on_the_results": {"notes": ["VASP then ran HSE06 on three of the defect's structures and on the perfect cell, with the atoms held. Those are the states that were stable in r²SCAN or might become so, and the hybrid hasn't tested any other charge. The valence-band top is the perfect cell's highest level, moved by r²SCAN's step from its k-point to the true top, and the gap of 2.5 eV is HSE06's by our DFT code.", "A carrier is widely spread in the hybrid. In so small a cell its exchange with itself and the size correction then make its level too deep, so that isn't settled.", "A charge of −1 isn't counted, since its last carriers are probably the band's own, which only so small a cell holds near the defect.", "As the Fermi level rises through the gap, the defect's charge seems to go from +1 to 0, then −1. (+1/0) isn't settled, and came out 2.20 eV above the valence-band top and 0.35 eV below the conduction-band bottom. (0/−1) isn't settled, and came out 2.49 eV above the valence-band top and 0.06 eV below the conduction-band bottom.", "Counting from the valence-band top, the study from r²SCAN's energies, in the same gap, has (+1/0) at 2.27 eV.", "At a charge of +1, it has 4 P at 2.40 to 2.46 Å, where Mg had 4 P at 2.53 to 2.56 Å. At a charge of 0, with one unpaired electron and 50% of the atoms' spin on three Si, one Al and two P, it has 4 P at 2.40 to 2.43 Å, where Mg had 4 P at 2.53 to 2.56 Å. At a charge of −1, it has 4 P at 2.38 to 2.43 Å, where Mg had 4 P at 2.53 to 2.56 Å.", "At a charge of 0 and −1 a carrier has a wide orbital, which in so small a cell gains up to 0.10 eV too much by exchange with itself, so it may be bound that much less.", "At a charge of −1 the extra electrons spread widely from each of the search's usual starting structures that settled in PBEsol, whose conduction band lies too low. So four distorted starting structures were relaxed again at a k-point where that band lies 0.34 eV higher. None gave a settled structure with those electrons localised in the gap. A DX centre isn't ruled out.", "HSE06 often makes so wide a gap too narrow, by a few tenths of an eV or, in the widest, by over 2 eV, so levels may lie further from one edge or both than is given, and one just inside the true gap may be missed.", "Another form of this crystal is 2 meV per atom lower, so this one may be unstable to a distortion that this supercell can't hold."], "on_the_method": {"known_error": "Twenty donors' levels were 0.13 eV from measured ones on average, but the eight deeper than 0.1 eV were 0.3 off and the worst 1.2."}}, "run_times": {"this_property": ["Our DFT code, r²SCAN single point (16 atoms, 36 k-points): 12 s on 4 vCPUs (AMD EPYC).", "Our DFT code, HSE06 single point with band energies (16 atoms, 36 k-points, bands at 6 k-points): 2.0 min on 16 vCPUs (AMD EPYC).", "Our DFT code, r²SCAN single point with band energies (16 atoms, 64 k-points, bands at 4 k-points): 15 s on 4 vCPUs (AMD EPYC).", "Our DFT code, r²SCAN DFPT Γ-point phonons, permittivity and Born charges with their ground state (16 atoms, 48 k-points, 180-point k-mesh for the density and further k-points of its own for the field's response): 90 s on 16 vCPUs (AMD EPYC).", "pydefect, finite-size charge corrections, 12 runs: 2 to 3 s each on 4 vCPUs, summing to 26 s.", "Its runs, timed or not, include those on the perfect crystal, and the semilocal search for the defect's structures."]}}